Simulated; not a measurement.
{"formula": "LiAlSiO4", "space_group": "R3", "property": "orbital make-up of the electronic states", "method": {"name": "r²SCAN, with Löwdin's projections of the states", "program": "our DFT code", "known_error": "In our tests on 61 crystals, our DFT code and VASP agreed within 0.05 eV on a centre and 1 point on a share nine times in ten, but another choice of orbitals often changes a share by 10 to 60% of itself, and typically moves a centre by 0.1 eV, or by 0.3 for an early metal's d and 0.7 for a metal's p."}, "notes": ["Our DFT code projects the states on free atoms' orbitals, made orthogonal by Löwdin's method, and our own script averages over energy, so counts and shares are approximate.", "A shell's centre is the mean energy of the middle 80% of its filled states, over all its element's atoms, and its marks are the means around their 10% and 90% points. Its count includes its share of the bonds, so a formally empty shell has one too.", "What a shell has below the lowest energy that is counted, as in the 2s bands of N, O and F, is left out, so its count can be short.", "Energies are from the valence-band top, and states are counted down to −12 eV. A shell may have gaps between its marks, so its centre is a mean and needn't be a level. Weight in a distant band can pull a mark far out, and the centre too.", "The shares of the highest filled and the lowest empty state are means over any states that are degenerate with them. Those within 0.3 eV can differ, since a flatter band nearby can outweigh that state.", "The remaining notes are on the crystal's structure and ground state.", "The gap in r²SCAN is typically 20 to 30% too narrow, by our tests."], "caution": "Some of these results are doubtful; see the notes after them.", "values": {"filled_shells": {"Al 3p": {"electrons_per_atom": 0.7, "centre_eV": -3.48, "lower_mark_eV": -5.4, "upper_mark_eV": -1.4}, "Si 3p": {"electrons_per_atom": 0.9, "centre_eV": -3.96, "lower_mark_eV": -5.1, "upper_mark_eV": -2.0}, "O 2p": {"electrons_per_atom": 5.2, "centre_eV": -2.31, "lower_mark_eV": -5.3, "upper_mark_eV": -0.4}}, "shares_within_0.3_eV_of_the_valence_band_top_percent": {"O 2p": 97, "Al 3p": 1, "the rest": 1}, "shares_within_0.3_eV_of_the_conduction_band_bottom_percent": {"Al 3p": 3, "O 2p": 3, "Si 3p": 1, "the rest": 94}, "shares_of_the_highest_filled_state_percent": {"O 2p": 98, "the rest": 1}, "shares_of_the_lowest_empty_state_percent": {"Al 3p": 1, "O 2p": 1, "Si 3p": 1, "the rest": 97}}, "structure": {"cell": {"a": 13.473, "c": 8.986}, "sites": [["Li", "9b", 0.0168, 0.2061, 0], ["Li", "9b", 0.1438, 0.6869, 0.164], ["Al", "9b", 0.0177, 0.2147, 0.3317], ["Al", "9b", 0.1362, 0.6783, 0.4983], ["Si", "9b", 0.0111, 0.2091, 0.6662], ["Si", "9b", 0.1365, 0.6829, 0.8327], ["O", "9b", 0.0107, 0.3417, 0.3321], ["O", "9b", 0.0116, 0.6745, 0.8329], ["O", "9b", 0.0673, 0.2009, 0.5085], ["O", "9b", 0.0865, 0.2098, 0.807], ["O", "9b", 0.1036, 0.216, 0.1848], ["O", "9b", 0.1996, 0.7335, 0.6727], ["O", "9b", 0.2138, 0.7623, 0.9708], ["O", "9b", 0.2156, 0.1173, 0.683]], "relaxed_in": "r²SCAN", "starting_structure": "a measured one from the Crystallography Open Database"}, "ground_state": {"method": "r²SCAN", "program": "our DFT code", "energy_above_hull_meV_per_atom": 0, "magnetic_order": "none"}, "notes_on_the_results": {"notes": ["The rest of the states lies in shells that aren't named, such as most elements' outer s, or in no orbital, as between the atoms. At the conduction-band bottom it is so large that the named shells are a poor description. Most metals' empty p shells aren't projected on, so their neighbours' counts and shares take in part of that weight."]}, "run_times": {"this_property": ["Our DFT code, r²SCAN single point with density of states (42 atoms, 4×4×4 k-mesh, 8×8×8 k-mesh for the density of states): 1.9 min on 16 vCPUs (AMD EPYC)."]}}